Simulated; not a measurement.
{"formula": "Sr2Pt4Ge3As", "space_group": "P-4m2", "property": "optical response and colour of a metal", "method": {"name": "r²SCAN", "program": "dft", "known_error": "In our tests on 21 metals, its reflectance near 633 nm missed the measured one by 4 percentage points in the median, but by 19 to 28 in copper, TiN and AuAl₂, and in an earlier test by 38 in VN."}, "notes": ["The spectrum is that of independent particles, without local fields or spin–orbit coupling. The free electrons' damping isn't calculated, but taken as 0.1 eV. The transitions between bands are smeared by 0.1 eV, and their lifetimes, which would smooth peaks and dips, are left out.", "A reflectance is a flat surface's at normal incidence, and the colour is that of its mirror reflection in daylight. They and ε are means over polarisations. The film is free-standing and has that mean ε, and the sunlight is AM1.5G. The sphere is far smaller than the wavelength, and a value for a range is a mean over photon energy.", "The lowest plasmon is taken as the first energy at which ε₁ rises through zero with an ε₂ under 2, or under 5 if that zero is sharp. The strongest peak of energy loss can lie far higher. Over 8 eV ε₁ often grazes zero, so the plasmon can be many eV wide, and another zero could have counted. Its energy hasn't been tested against measurement."], "values": {"unscreened_plasma_energy_of_free_electrons_eV": 4.49, "least_unscreened_plasma_energy_over_polarisations_eV": 2.25, "polarisation_of_plasmon_and_onset": "across c", "lowest_plasmon_eV": 14.68, "interband_onset_eV": null, "reflectance_percent": {"450 nm": 44, "550 nm": 54, "633 nm": 63, "650 nm": 64}, "permittivity_at_633_nm": {"ε1": -8.6, "ε2": 14}, "interband_ε2": {"0.5 eV": 60, "0.75 eV": 43, "1 eV": 32, "1.25 eV": 28, "1.5 eV": 21, "2 eV": 13, "3 eV": 6.7, "5 eV": 6.6}, "plasmonic_quality_−ε1/ε2_at_633_nm": 0.63, "colour_CIELAB": {"L*": 79, "a*": 2, "b*": 11, "C*": 12}, "sunlight_absorbed_by_an_opaque_piece_percent": 38, "daylight_through_a_10_nm_film_percent": 37, "width_of_hyperbolic_range_eV": 0.0, "absorption_of_a_small_sphere_in_water_um2_per_um3": {"400 to 700 nm": 28, "700 to 1350 nm": 5.0}, "mean_interband_ε2_from_800_to_2500_nm": 35}, "structure": {"cell": {"a": 4.473, "c": 9.907}, "sites": [["Sr", "2g", 0, 0.5, 0.2546], ["Pt", "1a", 0, 0, 0], ["Pt", "1b", 0.5, 0.5, 0], ["Pt", "2g", 0, 0.5, 0.6225], ["Ge", "1c", 0.5, 0.5, 0.5], ["Ge", "2g", 0, 0.5, 0.8773], ["As", "1d", 0, 0, 0.5]], "relaxed_in": "r²SCAN", "starting_structure": "a calculated one from the Alexandria database"}, "ground_state": {"method": "r²SCAN", "program": "dft", "energy_above_hull_meV_per_atom": 26, "magnetic_order": "none"}, "notes_on_the_results": {"notes": ["The free electrons' plasma energy is 4.49 eV (5.3 across c and 2.2 along c). The plasmon is given for light polarised across c, where the crystal conducts best. That polarisation's ε₁ first rises through zero at 3.04 eV, but with an ε₂ of 7.6 that is too damped to count as a plasmon. The lowest zero that is sharp, or has little loss, is the plasmon at 14.68 eV.", "Up to 8 eV, the mean ε₂ of the transitions between bands has a local peak of 7.8 at 6.1 eV. For light polarised across c, the ε₂ of the transitions between bands is already over 1 at 0.3 eV, the lowest energy that is looked at, so no onset is given. A clear window, in which it stays under 1 just above the plasmon, is looked for only where the plasmon lies under 5 eV.", "At 633 nm, depending on the polarisation, it reflects 62% across c and 65% along c, a contrast of 3 points.", "The absorption of a small sphere of it in water has no strong, clear peak between 0.5 and 5 eV. The sphere's plasmon needs ε₁ near −3.5 and a small ε₂.", "From 0.3 eV, the lowest energy that is looked at, to 1.41 eV, ε₁ is negative for one polarisation and positive for another, and that is the widest of several such stretches. But to count as hyperbolic it has to be larger in size than ε₂ in both, and no such range is 0.05 eV wide. Within that stretch it comes nearest at 0.64 eV, where ε is −64 + 66i across c and 24 + 40i along c."]}, "run_times": {"this_property": ["r²SCAN single point with independent-particle optics (10 atoms, 294 k-points, 147-point k-mesh for the optics, 166 bands, k·p interpolation between the k-points): 94 s on 4 vCPUs (AMD EPYC)."]}}